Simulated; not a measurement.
{"title": "A matched pair for the selective deposition of HfO₂: HfCl₄, with PhPO₃H₂ as the inhibitor, on Cu(111) and on HfO₂", "precursor": "HfCl₄ [hafnium tetrachloride]", "inhibitor": "PhPO₃H₂ [phenylphosphonic acid]", "series": ["Selective deposition: HfCl₄ [hafnium tetrachloride], after each inhibitor, on two surfaces. The first is bare Cu(111), and the second is amorphous HfO₂ with 6.7 OH per nm²"], "method": "Plane-wave PAW DFT, on periodic slabs. Learned potentials quenched any glass and proposed the poses and paths, and r²SCAN+rVV10 refined the lowest, so it gives the structures, bond lengths and charges. The other functionals' energies are single points on those structures, with hybrids only where the slab has a gap. A lower pose or path may exist, and only a few sorts of first reaction were searched. On a layer those were up to three sorts at what is left of the surface, and one attack on the inhibitor.", "known_errors": "Such calculations failed our test of whether they predict a measured selectivity. A kinetic rule, which we fixed beforehand, turned their energies into a call of growth on one surface, on the other, or with no selectivity. It was right for 22 of 50 published cases (44%), where always saying “no selectivity” is right for 25. Of the 25 selective cases it got 6 and had 3 backwards, and it called 9 of the other 25 selective. Where all the functionals agreed it was right for 19 of 38. On 24 further cases it got 11, as does that same guess. This tests the slabs, the energies and that rule together, and says nothing of any one energy's accuracy. The simpler comparisons of rates that are given here weren't tested themselves, and neither they nor the methods' agreement should be read as a forecast of whether or where a film grows. Each surface is one small, ideal patch, which is taken to stay as it is. A rate is that of the most reactive site that was found, however scarce, so a face with few such sites can seem as reactive as one with many. Steps, grain boundaries, dirt, later reactions, the precursor's decomposition in the gas and the growth of nuclei are left out, so a ratio of first steps' rates isn't a film's selectivity. This method's transition states missed our check against measurements: r²SCAN+rVV10 put 18 of 19, mostly of small molecules on silicon and metals, lower against the gas than experiments do, and was off by 0.38 eV on average (76% of their mean size, or 3.7 decades in a rate at 250 °C), and rev-vdW-DF2 by 0.30 eV (59%). A second check judged r²SCAN+rVV10's mean errors by pass marks that we fixed beforehand. Its measurements are mostly of small molecules, and its desorptions mostly of weakly bound ones, near 200 K. The 55 free-energy barriers to desorption from metals were 22% off, mostly too high, which passes, but is no better than guessing one value for all (rev-vdW-DF2 was 30% off, mostly too low, and misses). Without Au and Ag r²SCAN+rVV10's error is 32%, which would miss. The 31 on bare oxides and graphite were 18% off, which passes (rev-vdW-DF2 was 29% off, and misses). The 20 prefactors of desorption were 1.5 decades off, mostly too high, which only just passes, but is no better than guessing one value for all. The 16 free-energy barriers to a first reaction on metals were 26% off, mostly too low, which misses (rev-vdW-DF2 was 26% off, mostly too low, and misses). The 14 free-energy barriers to a layer's decomposition on metals were 51% off, mostly too high, which misses, and is no better than guessing one value for all (rev-vdW-DF2 was 50% off, and misses). The worst was four times too high, in a perfect layer that left its fragments no free site, and 3 more layers gave no value. The 10 chances that a precursor reacts at a collision were 4.2 decades off, too high in 8, which misses, and is no better than guessing one value for all (rev-vdW-DF2 was 4.0 decades off, too high in 8, and misses). About half of those references are our estimates from the dose that saturates a face, whereas the calculation is for its best site. The 12 chances that H₂ or CH₄ reacts at a collision with a metal were 1.6 decades off, too high in 12, which passes (rev-vdW-DF2 was 1.0 decades off, too high in 10, and passes). The 43 full layers' densities were 27% off, which misses. On metals the outcome was right for 42 of 43 molecules that react on heating, and 18 of 27 that leave whole, which misses. Another 5 of its slowest cases hadn't ended. No rate was checked for a precursor of Mo, Ru or Hf, on a native oxide, or for any precursor on a layer.", "definitions": "Energies are electronic ones, in eV, with no zero-point term. A binding energy, a top and a reaction energy count from the surface and the molecule apart, and are negative where they lie lower. A reaction's top is its highest saddle, or what stands in for one, and its products may lie higher still. Its barrier is that top above the whole molecule's bound state, as it's given. No barrier was searched between that state and the gas or a path's start, so the desorption barrier is taken as the binding's size. A reaction's values are those of the site where its path was followed, and its product may lie lower at another. A table of the fastest reaction's rates takes each method's own fastest at each temperature. But on a layer each reaction's way in from the gas was followed too, and gives the top where it's the harder step. A layer's loss counts from the intact layer, with any co-reactant apart. It's that of one of the better-held molecules, so a weaker one may go sooner, and the last ones later. A method that has no value for it is given r²SCAN+rVV10's in the fates. Those and the uptakes are a freshly dosed layer's, before any co-reactant. A star marks what is bound to the surface, and ·H a molecule or ligand that has taken up a hydrogen.", "rates": {"about": "Rates are by transition-state theory, from each named method's energies on r²SCAN+rVV10's structures, with a value for each temperature. The spread is the range of the methods' logarithms. rev-vdW-DF2 and optB88-vdW are close kin, so their agreement shows little. Gases are ideal, with their translation, rigid rotation, symmetry number and spin. Calculated vibrations are r²SCAN+rVV10's harmonic ones, of the whole molecule and of the surface's light atoms that it engages. A small imaginary one counts as real, and any under 50 cm⁻¹ is raised to that. Vibrations from the clean face are r²SCAN+rVV10's harmonic ones for the same sort of state without the inhibitor, so they leave out any entropy that crowding takes. Estimated vibrations come from a rule of ours, which turns a gas's rigid motions into soft vibrations and is fitted to calculated ones, so their prefactors are only typical ones. On 919 calculated states, most of them outside that fit, it misses the free energy's thermal part by 12% on average (about 13-fold in a rate at 280 °C), and by far more with bulky ligands, so it's shifted to match a like calculated state where there is one. Every site is taken to cover 0.2 nm², to match the calculated one, to ignore its neighbours and to trap each molecule that strikes it while it's empty. Desorption follows from that by detailed balance. “At once” marks a constant over kT/h, about 10¹³ s⁻¹, where this theory fails and no spread is given. A reaction's rate is how fast an unreacted site is converted for good, if that were its only reaction. A product can fall back until its by-product leaves, or until a further step uses it up, which is assumed to take a second. Only the time that a site spends unreacted is counted, unless a reaction's note says otherwise, so a rate can exceed that step's. A reaction with no barrier, whose product lies below the bound molecule, is taken straight from the gas, with no wait as that molecule, so its rate is an upper limit. A layer's group that leaves as a molecule counts as lost only once it's in the gas. An H atom that splits off an arriving molecule on a metal is assumed not to return. The rate includes the wait for a molecule, so it can't exceed the collisions, and methods that all reach that limit may still differ on the barrier. Tunnelling, other conformers and a weakly bound molecule's free gliding are left out, so the spread isn't the whole error. These are single steps on an ideal face, and not rates of growth.", "celsius": [150, 250, 350], "pressures_Pa": {"precursor": 10, "inhibitor": 100}}, "surfaces": {"Cu(111)": {"is": "bare Cu(111)", "work_function_eV": {"r²SCAN+rVV10": 4.93}}, "HfO₂": {"is": "amorphous HfO₂ with 6.7 OH per nm²", "note": "This is one patch of 1.2 nm² of one glass, whose sites differ from each other and from other patches'.", "slab's_band_edges_from_the_vacuum_eV": {"r²SCAN+rVV10": {"highest_filled": -5.69, "lowest_empty": -1.4}, "HSE06-D3(BJ)": {"highest_filled": -6.39, "lowest_empty": -1.07}}}}, "precursor_on_the_clean_surfaces": {"Cu(111)": {"cell": "0.88 nm², 64 atoms before the gas, 4×4 k-points and 510 eV", "whole_molecule": {"held_by": "4 bonds between its Hf and the face's Cu and 3 bonds between its Cl and the face's Cu", "shortest_distances_Å": {"its Hf to the face's Cu": 2.51, "its Cl to the face's Cu": 2.43}, "its_most_stretched_bond": "Hf–Cl, by 8%", "bader_charge_of_the_bound_molecule_e": -0.3, "binding_energy_eV": {"r²SCAN+rVV10": -1.24, "rev-vdW-DF2": -0.72, "optB88-vdW": -0.78, "spread": "0.52 eV (42%)"}, "vibrations": "calculated", "desorption": {"log10_prefactor_per_second_at_250_C": 16.5, "log10_rate_constant_per_second": {"r²SCAN+rVV10": [3.0, 5.6, 7.4], "rev-vdW-DF2": [9.2, 10.6, 11.6], "optB88-vdW": [8.5, 10.1, 11.1], "spread": [6.2, 5.0, 4.2]}}}, "fastest_reaction_by_r²SCAN+rVV10_at_250_C": {"equation": "HfCl₄ → HfCl₃* + Cl*", "doubts": ["Some of these results are doubtful; see the notes after them."], "sort": "scission of its Hf–Cl bond", "lengths_at_its_top_Å": {"Hf–Cl, parting": 2.95}, "bader_charge_of_the_gas's_atoms_at_its_end_e": -0.21, "reaction_energy_eV": {"r²SCAN+rVV10": -1.19, "rev-vdW-DF2": -0.71, "optB88-vdW": -0.77, "spread": "0.48 eV (40%)"}, "vibrations": "calculated", "log10_prefactor_per_second_at_250_C": 12.8, "notes_on_the_results": {"doubts": ["By r²SCAN+rVV10 at 250 °C its product mostly falls back, so its rate rests on the assumed further step, and would be higher if that is quicker, as when its parts move apart on the metal or one of them desorbs."]}}}, "HfO₂": {"cell": "1.19 nm², 105 atoms before the gas, 1×1 k-points and 540 eV", "whole_molecule": {"held_by": "2 bonds between its Hf and the face's O, 1 bond between its Cl and the face's Hf and 2 hydrogen bonds between its Cl and the face's H", "shortest_distances_Å": {"its Hf to the face's O": 2.13, "its Cl to the face's Hf": 2.75, "its Cl to the face's H": 2.24}, "its_most_stretched_bond": "Hf–Cl, by 9%", "bader_charge_of_the_bound_molecule_e": -0.12, "binding_energy_eV": {"r²SCAN+rVV10": -2.85, "rev-vdW-DF2": -2.36, "optB88-vdW": -2.59, "HSE06-D3(BJ)": -3.03, "ωB97M-V": -3.01, "spread": "0.67 eV (24%)"}, "vibrations": "calculated", "desorption": {"log10_prefactor_per_second_at_250_C": 17.6, "log10_rate_constant_per_second": {"r²SCAN+rVV10": [-15.0, -8.7, -4.5], "rev-vdW-DF2": [-9.2, -4.1, -0.6], "optB88-vdW": [-11.9, -6.3, -2.5], "HSE06-D3(BJ)": [-17.2, -10.5, -6.0], "ωB97M-V": [-16.9, -10.3, -5.9], "spread": [8.0, 6.4, 5.4]}}}, "fastest_reaction_by_r²SCAN+rVV10_at_250_C": {"equation": "O–H* + HfCl₄ → O–HfCl₃* + HCl", "sort": "exchange of its Cl with the face's O–H", "lengths_at_its_top_Å": {"O–H, parting": 1.39, "H–Cl, forming": 1.43, "Hf–O, forming": 1.88}, "reaction_energy_with_the_by_product_in_the_gas_eV": {"r²SCAN+rVV10": -1.53, "rev-vdW-DF2": -1.23, "optB88-vdW": -1.38, "HSE06-D3(BJ)": -1.68, "ωB97M-V": -1.65, "spread": "0.45 eV (29%)"}, "desorption_barrier_of_the_by_product_eV": {"r²SCAN+rVV10": 0.39, "rev-vdW-DF2": 0.37, "optB88-vdW": 0.41, "HSE06-D3(BJ)": 0.42, "ωB97M-V": 0.34, "spread": "0.08 eV (21%)"}, "vibrations": "calculated", "log10_prefactor_per_second_at_250_C": 12.5}, "other_reactions": [{"equation": "HfCl₄ → HfCl₃* + Cl*", "r²SCAN+rVV10": {"reaction_energy_eV": -2.65}, "notes_on_the_results": {"doubts": ["At 250 °C its product mostly falls back."]}}]}}, "inhibitor_on_the_clean_surfaces": {"Cu(111)": {"cell": "0.88 nm², 64 atoms before the gas, 4×4 k-points and 540 eV", "whole_molecule": {"held_by": "1 bond between its O and the face's Cu", "shortest_distances_Å": {"its O to the face's Cu": 2.08}, "bader_charge_of_the_bound_molecule_e": -0.06, "binding_energy_eV": {"r²SCAN+rVV10": -1.43, "rev-vdW-DF2": -1.06, "optB88-vdW": -1.22, "spread": "0.37 eV (26%)"}, "vibrations": "calculated", "desorption": {"log10_prefactor_per_second_at_250_C": 18.0, "log10_rate_constant_per_second": {"r²SCAN+rVV10": [1.6, 6.9], "rev-vdW-DF2": [6.1, 8.4, 9.9], "optB88-vdW": [4.1, 6.8, 8.6]}}}, "fastest_reaction_by_r²SCAN+rVV10_at_250_C": {"equation": "PhPO₃H₂ → C₆H₆O₃P* + H*, by O–H scission", "sort": "scission of its O–H bond", "lengths_at_its_top_Å": {"O–H, parting": 1.4}, "bader_charge_of_the_gas's_atoms_at_its_end_e": -0.99, "reaction_energy_eV": {"r²SCAN+rVV10": -2.0, "rev-vdW-DF2": -1.36, "optB88-vdW": -1.52, "spread": "0.64 eV (32%)"}, "vibrations": "calculated", "log10_prefactor_per_second_at_250_C": 13.0}, "other_reactions": [{"equation": "PhPO₃H₂ → C₆H₆O₃P* + H*, by C–H scission", "r²SCAN+rVV10": {"reaction_energy_eV": -0.59}}]}, "HfO₂": {"cell": "1.19 nm², 105 atoms before the gas, 1×1 k-points and 540 eV", "whole_molecule": {"held_by": "1 bond between its O and the face's Hf and 2 hydrogen bonds between its H and the face's O", "shortest_distances_Å": {"its O to the face's Hf": 2.17, "its H to the face's O": 1.48}, "its_most_stretched_bond": "O–H, by 8%", "bader_charge_of_the_bound_molecule_e": -0.05, "binding_energy_eV": {"r²SCAN+rVV10": -2.12, "rev-vdW-DF2": -1.86, "optB88-vdW": -2.07, "HSE06-D3(BJ)": -2.25, "ωB97M-V": -2.06, "spread": "0.39 eV (18%)"}, "vibrations": "calculated", "desorption": {"log10_prefactor_per_second_at_250_C": 20.1, "log10_rate_constant_per_second": {"r²SCAN+rVV10": [-4.7, 0.0, 3.2], "rev-vdW-DF2": [-1.6, 2.6, 5.4], "optB88-vdW": [-4.2, 0.5, 3.6], "HSE06-D3(BJ)": [-6.2, -1.2, 2.2], "ωB97M-V": [-4.0, 0.6, 3.8], "spread": [4.6, 3.8, 3.2]}}}, "fastest_reaction_by_r²SCAN+rVV10_at_250_C": {"equation": "OH* + PhPO₃H₂ → C₆H₆O₃P* + H₂O, with further changes of bonds (one of its paths)", "sort": "condensation of its O–H with the face's O–H group", "lengths_at_its_top_Å": {"O–H, parting": 1.25, "H–O, forming": 1.16, "Hf–O, forming": 2.12}, "desorption_barrier_of_the_by_product_eV": "The products lie under 0.1 eV higher apart than where the path ended, which may be a strained state.", "vibrations": "calculated and estimated", "log10_prefactor_per_second_at_250_C": 12.4, "notes_on_the_results": {"doubts": ["Bonds other than its own changed too, and the energies include that."]}}, "other_reactions": [{"equation": "PhPO₃H₂ → C₆H₆O₃P* + H*, by O–H scission", "r²SCAN+rVV10": {"reaction_energy_eV": -2.56}, "notes_on_the_results": {"doubts": ["No barrier was found."]}}, {"equation": "OH* + PhPO₃H₂ → C₆H₆O₃P* + H₂O (one of its paths)", "notes_on_the_results": {"doubts": ["No barrier was found."]}}]}}, "inhibitor_layers": {"Cu(111)": {"form": "a layer of PC₆H₆O₃ from PhPO₃H₂, held by O–Cu bonds (PhPO₃H₂ → PC₆H₆O₃* + ½ H₂)", "molecules_in_the_cell": 7, "molecules_per_nm2": 4.7, "height_Å": 8.1, "bonds_to_the_face": {"O–Cu": {"for_each_molecule": 2.3, "mean_Å": 2.07}}, "share_of_the_face_hidden_from_above": 0.99, "widest_opening_from_above_Å": 0.6, "widest_opening_with_one_missing_Å": 2.3, "loss_by_heat": {"equation": "2 PC₆H₆O₃* → PC₆H₆O₂* + PC₆H₅O₃* + HO*", "doubts": ["An acid's layer on a metal may also decompose by C–H scission, which wasn't searched, and so may go far sooner than this.", "Some of these results are doubtful; see the notes after them."], "reaction_energy_eV": {"r²SCAN+rVV10": 2.16, "rev-vdW-DF2": 2.21, "optB88-vdW": 2.23, "spread": "0.07 eV (3%)"}, "vibrations": "calculated and estimated", "log10_rate_of_crossing_its_top_per_molecule_per_second": {"r²SCAN+rVV10": [-16.1, -10.5, -6.6], "rev-vdW-DF2": [-16.5, -10.7, -6.8], "optB88-vdW": [-11.9, -7.8]}, "notes_on_the_results": {"doubts": ["By r²SCAN+rVV10 at 250 °C its product mostly falls back, so its rate of crossing is an upper limit on its decomposing by this path.", "In 2 PC₆H₆O₃* → PC₆H₆O₂* + PC₆H₅O₃* + HO* nothing was followed to the gas. Its products lie where the path ended, which may be far above their lowest places. So the molecule may decompose nearly as fast as it crosses that top."]}}}, "HfO₂": {"doubts": ["Some of these results are doubtful; see the notes after them."], "height_Å": 5.3, "bonds_to_the_face": {"O–Hf": {"for_each_molecule": 2.2, "mean_Å": 2.16}}, "hydrogen_bonds": {"the face's O–H to its O": {"for_each_molecule": 1.0, "mean_Å": 2.02}}, "share_of_the_face_hidden_from_above": 0.89, "widest_opening_from_above_Å": 1.7, "widest_opening_with_one_missing_Å": 2.7, "face's_protons_left_in_the_cell": {"O–H": 6}, "loss_by_heat": {"equation": "C₆H₆O₃P* + H* → C₆H₆ + HO₃P*", "doubts": ["Some of these results are doubtful; see the notes after them."], "reaction_energy_with_the_by_product_in_the_gas_eV": {"r²SCAN+rVV10": 2.76, "rev-vdW-DF2": 2.37, "optB88-vdW": 2.52, "HSE06-D3(BJ)": 3.06, "ωB97M-V": 2.84, "spread": "0.69 eV (25%)"}, "vibrations": "calculated", "log10_rate_per_molecule_per_second": {"r²SCAN+rVV10": [-16.8, -11.1, -7.2], "rev-vdW-DF2": [-14.1, -8.9, -5.3], "optB88-vdW": [-13.5, -8.4, -5.0], "HSE06-D3(BJ)": [-19.7, -13.4, -9.2], "ωB97M-V": [-19.0, -12.9, -8.7], "spread": [6.2, 5.0, 4.2]}, "notes_on_the_results": {"doubts": ["The layer is crowded, in that its weakest molecule gains 1.1 eV less than a lone one in r²SCAN+rVV10. Any one molecule's loss can relieve that, so a fast loss may only thin the layer."]}}, "notes_on_the_results": {"doubts": ["A lone molecule's first product reacted further as DFT relaxed it, and the layer is of what it became. In a crowded layer that might not happen."]}}}, "precursor_on_a_full_layer": {"Cu(111)": {"cell": "1.48 nm², with 220 atoms in the slab and its layer, 2×2 k-points and a cutoff of 540 eV", "whole_molecule": {"held_by": "no bond or hydrogen bond, going by distances", "shortest_distances_Å": {"its Hf to an inhibitor's C": 3.03}, "height_of_its_Hf_above_the_undisturbed_layer's_highest_heavy_atom_Å": 2.4, "bader_charge_of_the_bound_molecule_e": -0.04, "binding_energy_eV": {"r²SCAN+rVV10": -0.44, "rev-vdW-DF2": -0.32, "optB88-vdW": -0.51, "spread": "0.19 eV (43%)"}, "vibrations": "estimated", "desorption": {"log10_rate_constant_per_second": {"r²SCAN+rVV10": [12.6, "at once", "at once"], "rev-vdW-DF2": ["at once", "at once", "at once"], "optB88-vdW": [11.7, 12.6, "at once"]}}}}}, "precursor_on_a_layer_with_one_molecule_missing": {"Cu(111)": {"cell": "1.48 nm², with 204 atoms in the slab and its layer, 2×2 k-points and a cutoff of 540 eV", "not_searched": ["The products of an attack at the O that anchors the inhibitor, with a ligand going to the face's Cu didn't keep their bonds as DFT relaxed them."], "whole_molecule": {"held_by": "no bond or hydrogen bond, going by distances", "shortest_distances_Å": {"its Hf to an inhibitor's C": 3.13}, "height_of_its_Hf_above_the_undisturbed_layer's_highest_heavy_atom_Å": 1.1, "bader_charge_of_the_bound_molecule_e": -0.03, "binding_energy_eV": {"r²SCAN+rVV10": -0.62, "optB88-vdW": -0.73}, "vibrations": "estimated", "desorption": {"log10_prefactor_per_second_at_250_C": 16.5, "log10_rate_constant_per_second": {"r²SCAN+rVV10": [10.4, 11.6, 12.4], "rev-vdW-DF2": [12.0, 12.9, "at once"], "optB88-vdW": [9.1, 10.6, 11.5], "spread": [2.9, 2.3, null]}}}, "notes_on_the_results": {"doubts": ["The whole precursor binds more strongly once it has entered between the inhibitors, which is listed as a reaction."]}}, "HfO₂": {"cell": "1.19 nm², with 147 atoms in the slab and its layer, 1×1 k-points and a cutoff of 540 eV", "doubts": ["Some of these results are doubtful; see the notes after them."], "whole_molecule": {"held_by": "bonding of its Hf to an inhibitor's O, bonding of its Cl to the face's Hf, bonding of its Hf to the face's O and hydrogen bonding of its Cl to the face's H", "shortest_distances_Å": {"its Hf to the face's O": 2.34, "its Cl to the face's Hf": 2.68, "its Hf to an inhibitor's O": 2.12}, "height_of_its_Hf_above_the_undisturbed_layer's_highest_heavy_atom_Å": -2.7, "bader_charge_of_the_bound_molecule_e": -0.07, "binding_energy_eV": {"r²SCAN+rVV10": -1.55, "rev-vdW-DF2": -1.3, "optB88-vdW": -1.65, "HSE06-D3(BJ)": -1.65, "ωB97M-V": -1.8, "spread": "0.50 eV (32%)"}, "vibrations": "estimated", "desorption": {"log10_prefactor_per_second_at_250_C": 17.7, "log10_rate_constant_per_second": {"r²SCAN+rVV10": [0.0, 3.4, 5.7], "rev-vdW-DF2": [3.0, 5.8, 7.7], "optB88-vdW": [-1.2, 2.5, 4.9], "HSE06-D3(BJ)": [-1.3, 2.4], "ωB97M-V": [-3.0, 1.0, 3.7]}}}, "fastest_reaction_by_r²SCAN+rVV10_at_250_C": {"equation": "[C₆H₅O₃P]H* + HfCl₄ → [C₆H₅O₃P]HfCl₃* + HCl, where the inhibitor's group is in square brackets", "doubts": ["Some of these results are doubtful; see the notes after them."], "sort": "an attack at the inhibitor's own O–H", "lengths_at_its_top_Å": {"O–H, parting": 1.41, "H–Cl, forming": 1.43, "Hf–O, forming": 2.22}, "reaction_energy_with_the_by_product_in_the_gas_eV": {"r²SCAN+rVV10": -0.78, "rev-vdW-DF2": -0.56, "optB88-vdW": -0.8, "HSE06-D3(BJ)": -0.96, "ωB97M-V": -1.02, "spread": "0.46 eV (59%)"}, "desorption_barrier_of_the_by_product_eV": {"r²SCAN+rVV10": 0.34, "rev-vdW-DF2": 0.27, "optB88-vdW": 0.34, "HSE06-D3(BJ)": 0.3, "ωB97M-V": 0.31, "spread": "0.07 eV (21%)"}, "vibrations": "calculated and estimated", "log10_prefactor_per_second_at_250_C": 13.1, "notes_on_the_results": {"doubts": ["Other bonds changed too, or an inhibitor was pushed up, and the energies include that."]}}, "other_reactions": [{"equation": "HfCl₄ → HfCl₃* + Cl*", "doubts": ["Some of these results are doubtful; see the notes after them."], "notes_on_the_results": {"doubts": ["At 250 °C its product mostly falls back.", "Other bonds changed too, or an inhibitor was pushed up, and the energies include that."]}}], "notes_on_the_results": {"doubts": ["Other bonds changed too, or an inhibitor was pushed up, and the energies include that."]}}}, "comparison": {"about": "These are calculated steps on ideal slabs, and no forecast of whether or where a film grows, even where the methods agree. A rule that we built on such steps called 22 of 50 published cases of selective deposition rightly (44%), where always saying “no selectivity” gets 25. What follows comes from the same states as the rates above. The precursor's uptake is how often an empty site gains it for at least a second. Where the bound molecule stays that long, every collision is assumed to count, less any that a calculated saddle before that state turns back. Otherwise it's the collisions times the chance of its likeliest reaction that leaves its central atom there. It has a range where a product can fall back or carry that atom off, or where the whole molecule, if it ignored its neighbours, would fill most sites but leaves within a second, as the further step that uses that state up takes a second or no time. Where r²SCAN+rVV10 has a by-product leave within that second, its calculated exit is the further step, and gives no range. By our own criterion the inhibitor stays where a lone molecule takes the layer's form within 100 s at 100 Pa, and then can't return to the gas within a second. A form that loses an H to a metal, or an acidic one to a bare metallic nitride's N or a metal's adsorbed O (whose hop to the metal is assumed), stays instead unless it's over 0.2 eV uphill in free energy, with that H adsorbed or gone as H₂ at 0.1 Pa, and always where we lack the H's energy. The layer is then taken to be complete, unless heat removes one of its molecules, or takes one over the top of a scission on a metal (other than a β hydrogen's), within a second, which may only thin it, and the precursor then has no rate. Nor has it where a form that wouldn't last crosses such a top, or loses one of two fragments other than H, sooner than it returns to the gas. Otherwise, where no form stays the surface is taken to be clean, though a few molecules may still break there, and where only another form does, whose layer wasn't calculated, the precursor has no rate. A layer is full by our own cut-off on what a further molecule gains, and a missing molecule's site is as it was before the inhibitor came. Further bonds, cross-links and reactions of a molecule's leftover ligands are left out, and only a few sorts of loss were searched. A form that has given off a by-product is assumed not to return, though on a hydroxylated oxide it might, by taking a neighbouring OH's proton.", "the_inhibitor's_fate": {"Cu(111)": {"note": "These leave out a possible way of decomposing, which wasn't searched.", "r²SCAN+rVV10": ["stays", "stays", "stays"], "rev-vdW-DF2": ["stays", "stays", "stays"], "optB88-vdW": ["stays", "stays", "stays"]}, "HfO₂": {"r²SCAN+rVV10": ["stays as fragments", "stays as fragments", "stays as fragments"], "rev-vdW-DF2": ["stays as fragments", "stays as fragments", "stays as fragments"], "optB88-vdW": ["stays as fragments", "stays as fragments", "stays as fragments"], "HSE06-D3(BJ)": ["stays as fragments", "stays as fragments", "stays as fragments"], "ωB97M-V": ["stays as fragments", "stays as fragments", "stays as fragments"]}}, "log10_of_the_precursor's_uptake_on_Cu(111)_over_that_on_HfO₂": {"without the inhibitor": {"r²SCAN+rVV10": ["-3.0 to 0.0", "-5.5 to 0.0", "-7.2 to 0.0"], "rev-vdW-DF2": ["-8.8 to 0.0", "-10.2 to 0.0", "-11.1 to -0.1"], "optB88-vdW": ["-8.1 to 0.0", "-9.6 to 0.0", "-10.6 to 0.0"], "spread": [5.8, 4.7, 3.9]}}, "at_250_C": {"the inhibitor": "By r²SCAN+rVV10, on Cu(111) the inhibitor stays, and on HfO₂ it stays as fragments. On Cu(111) the layer may decompose far sooner than calculated, by a scission that wasn't searched. On Cu(111) no rate is given for the layer's loss by H₂O. On HfO₂ the layer is of what a lone molecule went on to become (PhPO₃H₂ + OH* → PC₆H₅O₃* + H* + H₂O) after condensation of its O–H with the face's O–H group, which might not happen in a crowd. On HfO₂ no rate is given for the layer's loss by H₂O. The film's own surface is like HfO₂, so in this model further doses of the inhibitor would fare on the film as they do there.", "without the inhibitor": "By r²SCAN+rVV10, on Cu(111) the precursor is taken up by reacting (HfCl₄ → HfCl₃* + Cl*), at about 10^-1 s⁻¹, or at about 10^4 s⁻¹ if that product, which can fall back, is used up at once. On HfO₂ the precursor binds by 2.8 eV and stays, and is assumed to be taken up at every collision, which is an upper limit, as any barrier on its way in is left out. Its calculated uptake is left undecided between the two by all 3 methods."}}, "run_times": {"about": "Measured hours of all the calculations that this pair draws on, most of which other records share. A card is a GPU.", "programs": ["dft", "dft", "PET-MAD-S 1.6.0", "dft-python", "simple-dftd3 1.7"], "r²SCAN+rVV10": {"core_hours": 1575.06}, "rev-vdW-DF2": {"core_hours": 280.94}, "optB88-vdW": {"core_hours": 263.34}, "HSE06-D3(BJ)": {"core_hours": 206.88, "card_hours": 0.06}, "ωB97M-V": {"core_hours": 483.37, "card_hours": 0.16}, "searches, and other runs": {"core_hours": 1211.48, "card_hours": 0.31}}}